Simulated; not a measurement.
{"formula": "PbAlOsO6", "space_group": "P312", "property": "magnetic ground state among collinear orders", "method": {"name": "r²SCAN", "program": "dft", "known_error": "On insulators without a U in our tests, it told rightly whether a magnet has a net moment or is an antiferromagnet in 124 of 135, missed measured ordered moments by 0.4 μB on average, and gave an order to 9 of 22 that really have none. Its competing phases and elements may have used any of our builds. Put on one zero, their energies agreed within 0.13 meV per atom in nine of ten, but about one magnetic run in fifty ended in another state."}, "notes": ["The moments are spins alone, and a site's is that within a sphere whose radius is about 0.4 of its atom's shortest bond. That holds only a third to three quarters of a 4d or 5d ion's spin.", "The values with spin–orbit coupling rest on a further run, with no atom moved and the spins started along c. All the others leave it out.", "With spin–orbit coupling a gap in r²SCAN is usually too narrow, so it needn't be nearer the real one than the gap without.", "The magnetic orders were compared without spin–orbit coupling, which is strong on Os, and can change which is lowest."], "caution": "Some of these results are doubtful; see the notes after them.", "structure": {"cell": {"a": 5.059, "c": 5.188}, "sites": [["Pb", "1a", 0, 0, 0], ["Al", "1d", "1/3", "2/3", 0.5], ["Os", "1f", "2/3", "1/3", 0.5], ["O", "6l", 0.3879, 0.0012, 0.7032]], "relaxed_in": "r²SCAN", "starting_structure": "a calculated one from the Alexandria database"}, "values": {"magnetic_order": "antiferromagnetic", "kind_of_order_is_decided_in_this_method": true, "net_moment_μB_per_formula_unit": 0.0, "site_moments_μB": {"Os": [0.46, -0.46], "O": [0.04, -0.04]}, "with_spin_orbit": {"sizes_of_spin_moments_μB": {"Os": 0.42}}, "without_it_on_the_same_k_points": {"sizes_of_spin_moments_μB": {"Os": 0.46}}, "list_of_orders": [{"order": "the ground state's order (spins opposed in none of the Os–Os pairs at 5.06 Å and all at 5.19 Å)", "energy_meV_per_magnetic_atom": -1.0}, {"order": "parallel spins", "energy_meV_per_magnetic_atom": 0}, {"order": "spins opposed in none of the Os–Os pairs at 5.06 Å and half at 5.19 Å", "energy_meV_per_magnetic_atom": 1.2}, {"order": "spins opposed in 2/3 of the Os–Os pairs at 5.06 Å and all at 5.19 Å", "energy_meV_per_magnetic_atom": 6.8}]}, "ground_state": {"method": "r²SCAN", "program": "dft", "energy_above_hull_meV_per_atom": 33}, "notes_on_the_results": {"notes": ["By their coarse meshes of k-points, the list's energies can be several meV off.", "Spins are parallel out to 5.06 Å, and opposed in all of the Os–Os pairs at 5.19 Å and in all at 7.25 Å. The spins form alternating (001) layers, 5.2 Å apart.", "This is the lowest state found from seven collinear starts. The list's distances and energies, per Os, are from rougher runs with fewer k-points, on the structure relaxed from parallel spins. With the full k-points, and relaxed only where that promised a gain, this state lies 1.2 meV per Os below parallel spins. Relaxing this order promised next to no gain, so its structure is the one to which the parallel start relaxed. The list leaves out further states, from +9.3 up.", "Without a U, the gap in r²SCAN of a compound with moments on an open d shell can be several times too narrow."]}}